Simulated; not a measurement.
{"formula": "Cs2KNa2ReO6", "space_group": "C2/m", "property": "refractive index and optical absorption", "method": {"name": "r²SCAN by independent particles, moved to HSE06's gap, without excitons, local fields, phonons or spin–orbit coupling", "program": "dft", "known_error": "In our tests on 54 crystals with direct gaps over 1.2 eV, it missed the refractive index measured below the gap by 3% on average, while Abbe numbers were about a quarter too high, and absorption near the edge was often only half the measured."}, "notes": ["If p, d or f levels of Re form a band edge, spin–orbit coupling mixes them, which can brighten a weak or forbidden transition, though not one that parity forbids, and can shrink the spread between polarisations.", "The onsets share the error of HSE06's gap. In our tests on 25 oxides of early transition metals to which it gave 2 to 4 eV, HSE06 missed the measured gap, mostly an edge of absorption, by 0.4 eV on average, and was usually too wide.", "The remaining notes are on the crystal's structure and ground state.", "The gap in r²SCAN is typically 20 to 30% too narrow, by our tests."], "caution": "Some of these results are doubtful; see the notes after them.", "values": {"refractive_index_at_long_wavelengths": 1.9, "electronic_permittivity": 3.63, "refractive_index_at_589_nm": 1.98, "refractive_index_at_589_nm_by_polarisation": {"along c": 1.96, "perpendicular to the bc plane": 1.98, "along b": 2.01}, "birefringence_at_long_wavelengths": 0.042, "birefringence_at_589_nm": 0.049, "abbe_number": 15, "onset_of_direct_absorption_at_1_per_μm_eV": 3.87, "onset_above_band_gap_eV": 0.28, "onset_of_direct_absorption_at_10_per_μm_eV": 4.25, "direct_absorption_at_589_nm_per_μm": 0, "efficiency_of_an_ideal_solar_cell_0.5_μm_thick_by_direct_absorption_percent": 0.1}, "structure": {"cell": {"a": 6.565, "b": 12.554, "c": 5.696, "beta": 107.75}, "sites": [["Cs", "4g", 0, 0.177, 0], ["K", "2c", 0, 0, 0.5], ["Na", "4h", 0, 0.3891, 0.5], ["Re", "2b", 0, 0.5, 0], ["O", "4i", 0.3092, 0, 0.1927], ["O", "8j", 0.1648, 0.3934, 0.2082]], "relaxed_in": "r²SCAN", "starting_structure": "a calculated one from the Open Quantum Materials Database"}, "ground_state": {"method": "r²SCAN", "program": "dft", "energy_above_hull_meV_per_atom": 48, "magnetic_order": "none"}, "notes_on_the_results": {"notes": ["Every transition is moved up by 0.98 eV, which makes the least direct gap 3.68 eV, as in HSE06. The band gap in HSE06 is 3.60 eV, and without phonons nothing is absorbed between the two.", "The transition across r²SCAN's least direct gap, at Γ, is forbidden or nearly so: its Kane energy 2|p|²/m is under 0.01 eV. The first transition at that point whose mean Kane energy is 1 eV or more lies 1.25 eV higher.", "Some polarisation reaches 1 per μm at 3.85 eV, and at 3.94 eV all of them do, a spread of 0.09 eV. The first polarisation lies along a and the last nearly perpendicular to the ab plane, 87° apart.", "Up to 11 eV, the mean ε₂, smoothed by 0.1 eV, has peaks of 8.8 at 4.7 eV and 3.2 at 6.2 eV.", "Spin–orbit coupling, which is left out, narrows the least direct gap by 0.05 eV, and may move the onsets by as much."]}, "run_times": {"this_property": ["HSE06 single point with band energies (12 atoms, 40 k-points, bands at 5 k-points): 14 s on 16 vCPUs (Intel Xeon).", "r²SCAN single point with independent-particle optics (12 atoms, 80 k-points, 98 bands, k·p interpolation between the k-points): 70 s on 4 vCPUs (Intel Xeon).", "r²SCAN single point with independent-particle optics (12 atoms, 80 k-points, 1 k-point for the optics, 27 empty bands): 20 s on 4 vCPUs (Intel Xeon).", "Together these used 9.7 vCPU-minutes."]}}